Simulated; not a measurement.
{"formula": "BaSnSeS", "space_group": "P6_3mc", "property": "large polarons", "method": {"name": "r²SCAN+rVV10, by Fröhlich's model and Feynman's solution of it, from the band masses, the Born charges and the vibrations at Γ, with the response to a field in r²SCAN", "program": "dft", "known_error": "In our tests on six simple semiconductors and halides, the electrons' coupling lay within 20% of the value that follows from measurements in five (listed by Devreese, arXiv:cond-mat/0004497) and was half of it in CuCl (whose measured phonon we took from memory), and holes, edges of d or f bands and compounds of Pb, Bi or Po weren't tested."}, "notes": ["Spin–orbit coupling is left out. Where an edge is made of the levels of Sn or Se, other than s levels, it can change that carrier's mass severalfold, and the other values change with the mass.", "Masses are in electron masses, at the polar phonons' energy from each band edge, and α is the Fröhlich coupling. The model leaves out short-range forces, which can trap a carrier whatever its α.", "Here k is in the reciprocal vectors of the cell that is given."], "caution": "Some of these results are doubtful; see the notes after them.", "structure": {"cell": {"a": 5.077, "c": 11.851}, "sites": [["Ba", "2b", "1/3", "2/3", 0], ["Sn", "2a", 0, 0, 0.2239], ["Se", "2b", "1/3", "2/3", 0.6984], ["S", "2a", 0, 0, 0.4322]], "relaxed_in": "r²SCAN+rVV10", "starting_structure": "a calculated one from the Alexandria database"}, "values": {"electron_frohlich_coupling": 2.28, "electron_polaron_binding_meV": 45, "electron_polaron_mass_m_e": 1.9, "hole_frohlich_coupling": 0.881, "hole_polaron_binding_meV": 17, "hole_polaron_mass_m_e": 0.23, "mean_longitudinal_polar_phonon_meV": 19}, "ground_state": {"method": "r²SCAN+rVV10", "program": "dft", "energy_above_hull_meV_per_atom": 147, "magnetic_order": "none"}, "notes_on_the_results": {"notes": ["ε∞ is 8.41 and ε₀ is 20.4, and 1/ε∞ − 1/ε₀, as a mean over directions, is 0.0706. The longitudinal polar modes that screen most lie between 9 and 39 meV. One mean stands for them only roughly.", "Electrons, at a point near k = (0.12, 0, 0): the conductivity mass is 1.1, and α uses ⟨√m⟩² = 1.3. Summed over the polar modes, α is 2.28, and with a mean phonon of 19 meV the length √(ħ/2mω) is 12.5 Å. The polaron is bound by 44.6 meV, and its mass is 1.9. With the band's anisotropy, the coupling is taken to add to the polaron's mass as α = 2.75 would in a round band. By direction and band, the masses run from about 0.60 to 3.8 or more, so one mass stands for them only roughly.", "Holes, at K: the conductivity mass is 0.20, and α uses ⟨√m⟩² = 0.20. Summed over the polar modes, α is 0.88, and with a mean phonon of 19 meV the length √(ħ/2mω) is 31.9 Å. The polaron is bound by 16.6 meV, and its mass is 0.23.", "In this method a strain lowers the structure's energy, so it is mechanically unstable, and these values are for it undistorted.", "With so narrow a calculated gap, ε∞ and a light band's mass can be far off, and the polarons' values with them.", "The remaining notes are on the crystal's structure and ground state.", "At its size, the gap in r²SCAN+rVV10 is typically 20 to 40% too narrow, by our tests, and can be under half the real one."]}, "run_times": {"this_property": ["r²SCAN+rVV10 finite-difference Γ-point phonons with their ground state (8 atoms, 108 k-points): 44 s on 16 vCPUs (Intel Xeon).", "r²SCAN DFPT permittivity and Born charges with their ground state (8 atoms, 108 k-points, 324-point k-mesh for the density and further k-points of its own for the field's response): 1.8 min on 16 vCPUs (Intel Xeon).", "r²SCAN+rVV10 single point with band energies (8 atoms, 50 k-points, bands at 91 k-points): 14 s on 16 vCPUs (Intel Xeon).", "r²SCAN+rVV10 single point with band energies, 2 runs (8 atoms, 50 k-points): 10 s (bands at 1 k-point) and 30 s (bands at 57 k-points) on 4 vCPUs (Intel Xeon).", "Together these used 47 vCPU-minutes."]}}